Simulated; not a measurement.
{"formula": "BaCu4S3", "space_group": "Cmcm", "property": "point defect", "of": {"defect": "Mg on Cu's site", "site": ["Cu", "8f", 0, 0.5026, 0.1267]}, "method": {"name": "r²SCAN supercell at one k-point, searched from several starting structures in PBEsol, corrected for its size, and set against HSE06's band edges", "program": "VASP 6.6.1, with our DFT code for the band edges and the permittivity, and pydefect 0.10.1 for the correction", "known_error": "Twenty donors' levels were 0.15 eV from measured ones on average, but the seven deeper than 0.1 eV were 0.4 off and the worst 1.4; formation energies were 0.5 eV off for Schottky and Frenkel pairs, nearly all in halides, and a like calculation of neutral oxygen vacancies was 0.8 eV off."}, "notes": ["Only the nearest neighbours are listed, so longer bonds may be left out.", "The remaining notes are on the crystal's structure and ground state.", "r²SCAN puts Cu's and Ag's filled d levels too high, so such a compound's gap is typically 0.6 to 1.1 eV too narrow, and can close."], "caution": "Some of these results are doubtful; see the notes after them.", "structure": {"cell": {"a": 3.93, "b": 14.476, "c": 10.099}, "sites": [["Ba", "4c", 0, 0.2544, 0.25], ["Cu", "8f", 0, 0.092, 0.5218], ["Cu", "8f", 0, 0.5026, 0.1267], ["S", "4c", 0, 0.9422, 0.25], ["S", "8f", 0, 0.3504, 0.5513]], "relaxed_in": "r²SCAN", "starting_structure": "a measured one from the Crystallography Open Database"}, "values": {"host_band_gap_eV": 0.88, "stable_charges": [1, 0], "transition_levels": [{"charges": "+1/0", "above_valence_band_eV": 0.87, "below_conduction_band_eV": 0.01, "kind": "shallow donor"}], "formation_energy_with_fermi_level_at_valence_band_top_eV": {"+1": 0.27, "0": 1.14}, "formation_energy_with_fermi_level_in_mid_gap_eV": 0.71, "growth_for_these_energies": {"favours_the_defect": "most", "chemical_potentials_from_elements_at_0_K_eV": {"Mg": -2.62, "Cu": 0.0}, "in_equilibrium_with": ["the phases into which the crystal would decompose, in its place", "solid BaCu₃S₃ from Alexandria", "solid MgS from the Materials Project", "solid BaCu₂S₂ from our own calculations"]}}, "ground_state": {"method": "r²SCAN", "program": "our DFT code", "energy_above_hull_meV_per_atom": 9, "magnetic_order": "none"}, "notes_on_the_results": {"notes": ["The perfect crystal gains by a distortion that a defect or a carrier set off in another calculation, so it is probably unstable at 0 K, and these numbers are for the undistorted form.", "Charges from +1 to −1 were calculated, in a supercell of 80 atoms whose images lie 10.1 Å apart. There, at one mean-value k-point, away from Γ, VASP relaxed 13 defect structures with PBEsol, and then, with r²SCAN, the best at each charge that the defect held. A relaxation stops, often at its first step in the second functional, once it is predicted to gain under 4 meV more in the first or 8 meV in the second, and that gain is counted. One that runs out of steps may have up to 50 meV left. The size correction (after Kumagai and Oba) uses a static permittivity of 14 to 29 by axis, from our DFT code's perturbation theory with r²SCAN. That functional gives this crystal a direct gap of only 0.46 eV, so the permittivity is a rough one, from a coarse k-mesh that avoids the points of high symmetry. Of two sites it is on the one that is lowest at a charge of +1, by 0.29 eV in PBEsol. Its other charges were started only there, and on another site its levels may differ.", "Aligned by the mean electrostatic potential, HSE06's valence-band top lies 0.63 eV below r²SCAN's, and its conduction-band bottom 0.08 eV above r²SCAN's, whose gap is 0.18 eV with the supercell's settings. Unless it is said below, a deep level stays put while those edges move, so its depth changes by that edge's shift.", "The level (+1/0) is shallow: no deeper state of its electron was found by a search that began in PBEsol, and a hydrogen-like model with a calculated band mass of 0.3 free-electron masses binds it by roughly 0.01 eV.", "At a charge of +1, it has 4 S at 2.45 to 2.50 Å and 2 Cu at 2.75 Å, where Cu had 3 S at 2.26 to 2.48 Å and 4 Cu at 2.49 to 2.62 Å (of which 2 Cu are now 3.54 Å away), and lies 1.3 Å off the site, and 2 Cu atoms have moved 1.4 to 1.5 Å off their sites.", "These energies put the crystal 9 meV per atom above its competing phases of other formulas, which is within the functional's error, so it is taken as level with them, which narrows the chemical potentials' range or fixes them.", "At a charge of −1 the extra electrons spread widely from each of the search's usual starting structures that settled in PBEsol, whose conduction band lies too low. So four distorted starting structures were relaxed again at a k-point where that band lies 0.54 eV higher. The lowest structure that kept those electrons localised gave no such state back at the usual k-point, with its atoms held. A DX centre isn't ruled out.", "With the Fermi level at the valence-band top, the formation energy is 3.47 eV at a charge of −1. By these runs that charge is never stable, and in a larger cell the defect may not keep it."]}, "run_times": {"this_property": ["Our DFT code, r²SCAN single point (16 atoms, 48 k-points): 18 s on 4 vCPUs (AMD EPYC).", "Our DFT code, HSE06 single point with band energies (16 atoms, 81 k-points, bands at 1 k-point): 3.9 min on 16 vCPUs (AMD EPYC).", "Our DFT code, HSE06 single point (16 atoms, 81 k-points): 3.2 min on 16 vCPUs (AMD EPYC).", "Our DFT code, r²SCAN single point with band energies (16 atoms, 81 k-points, bands at 4 k-points): 20 s on 4 vCPUs (AMD EPYC).", "Our DFT code, r²SCAN DFPT permittivity and Born charges with their ground state (16 atoms, 48 k-points): 6.2 min on 16 vCPUs (AMD EPYC).", "Our DFT code, r²SCAN DFPT Γ-point phonons with their ground state (16 atoms, 48 k-points): 50 min on 16 vCPUs (AMD EPYC).", "pydefect, finite-size charge corrections, 13 runs: 2 to 4 s each on 4 vCPUs, summing to 32 s.", "Its runs, timed or not, include those on the perfect crystal, and any on an element, but not those behind its hull of competing phases."]}}